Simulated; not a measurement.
{"formula": "WMoSe4", "space_group": "Cmm2", "property": "effective masses", "method": {"name": "r²SCAN+rVV10 without spin–orbit coupling or phonons, as the bare bands' conductivity masses, averaged over each edge's carriers at 300 K", "program": "The DFT code and BoltzTraP2 26.3.1", "known_error": "In our tests against HSE06 with spin–orbit coupling, r²SCAN's mean masses were 8% off for the electrons of 12 semiconductors and 13% off for the holes of nine, which were mostly too light."}, "notes": ["The layers lie in the ac plane.", "A carrier's mass is the harmonic mean over directions.", "The distance to the next band is the least at one k-point, among the states within 0.1 eV of the edge.", "Spin–orbit coupling on its heavy atoms can change the masses markedly.", "Coordinates of k are in the reciprocal axes of the conventional cell."], "caution": "The crystal's structure or ground state is in some doubt; see the notes after the results.", "structure": {"cell": {"a": 3.311, "b": 13.329, "c": 5.713}, "sites": [["W", "2a", 0, 0, 0], ["Mo", "2b", 0, 0.5, 0.4978], ["Se", "4e", 0, 0.1247, 0.3323], ["Se", "4e", 0, 0.3756, 0.8327]], "relaxed_in": "r²SCAN+rVV10", "starting_structure": "a calculated one from the Open Quantum Materials Database"}, "values": {"electron_mass_mₑ": 0.75, "electron_masses_by_direction_mₑ": {"along b": 0.63, "along a": 0.72, "along c": 0.95}, "electron_mass_within_layers_mₑ": 0.82, "electron_density_of_states_mass_mₑ": 1.3, "effective_density_of_conduction_states_at_300_K_per_cm3": 3.6e+19, "conduction_bottom_at": "near k = (0.2, 0, 0.5)", "distance_to_the_next_conduction_band_eV": 0.03, "hole_mass_mₑ": 0.97, "hole_masses_by_direction_mₑ": {"along a": 0.84, "along b": 0.99, "along c": 1.1}, "hole_mass_within_layers_mₑ": 0.96, "hole_density_of_states_mass_mₑ": 0.97, "effective_density_of_valence_states_at_300_K_per_cm3": 2.4e+19, "valence_top_at": "zone-boundary point k = (0, 1, 0)", "distance_to_the_next_valence_band_eV": 0.68}, "ground_state": {"method": "r²SCAN+rVV10", "program": "dft", "energy_above_hull_meV_per_atom": 6, "magnetic_order": "none"}, "notes_on_the_results": {"notes": ["The remaining notes are on the crystal's structure and ground state.", "Another structure of this formula, one from the Materials Project in space group P-6m2, lies 5 meV per atom below the crystal.", "At its size, the gap in r²SCAN+rVV10 is typically 20 to 40% too narrow, by our tests, and can be under half the real one."]}, "run_times": {"this_property": ["r²SCAN+rVV10 single point with band energies, 3 runs (6 atoms, 80 k-points): from 6 s (bands at 6 k-points) to 14 s (bands at 98 k-points) on 4 vCPUs (AMD EPYC), summing to 28 s.", "r²SCAN+rVV10 single point with band energies, 4 runs (6 atoms, 80 k-points): from 9 s (bands at 288 k-points) to 12 s (bands at 320 k-points) on 16 vCPUs (AMD EPYC), summing to 41 s.", "BoltzTraP2, band interpolation and Boltzmann transport (6 atoms, 3 bands, 603 irreducible k-points): 36 s on 4 vCPUs (AMD EPYC).", "Together these used 15 vCPU-minutes."]}}